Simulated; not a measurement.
{"formula": "ScZn12", "space_group": "I4/mmm", "property": "surface energy and work function", "of": {"face": "(1 0 1)", "terminations": ["Zn, with 4 Zn at 0.65 Å beneath it as cut", "Zn, with ScZn4 at 1.25 Å beneath it as cut"]}, "method": {"name": "r²SCAN on a slab", "program": "dft", "known_error": "In our r²SCAN tests, work functions were 0.2 eV too low on average and up to 0.7 (37 faces of 16 crystals), and five elements' mean surface energies within 21% of measurement; compounds' are untested."}, "notes": ["The surface stress is rough: in our test on one face of a metal, it went from 0.8 to 1.9 N/m with the mesh and the thickness.", "The cut breaks 46.0 Zn–Zn (2.53 to 3.13 Å) and 16.1 Sc–Zn (3.05 to 3.31 Å) bonds per nm², for the two new faces together.", "The slab's two sides differ, so its energy and stress are their means, and any pair of numbers is in the order of the terminations.", "The slab is bare and stoichiometric. A learned potential (PET-OMat) chose its cut and starting positions, from which r²SCAN relaxed it, with its middle held. A reconstruction may have been missed, and no other thickness was tried."], "structure": {"cell": {"a": 8.656, "c": 5.095}, "sites": [["Sc", "2a", 0, 0, 0], ["Zn", "8f", 0.25, 0.25, 0.25], ["Zn", "8i", 0.3519, 0, 0], ["Zn", "8j", 0.2858, 0.5, 0]], "relaxed_in": "r²SCAN", "starting_structure": "a measured one from the Crystallography Open Database", "slab": {"atoms": 39, "thickness_A": 13.2, "surface_cell": {"a": 6.63, "b": 6.63, "gamma": 81.5}}}, "values": {"mean_surface_energy_J_per_m2": 1.06, "work_function_eV": [4.44, 4.2], "mean_tensile_surface_stress_averaged_over_directions_N_per_m": 0.9, "outer_atoms_move_out_from_slab_middle_A": [{"Zn": -0.42}, {"Zn": -0.43}]}, "ground_state": {"method": "r²SCAN", "program": "dft", "energy_above_hull_meV_per_atom": 0, "magnetic_order": "none"}, "notes_on_the_results": {"notes": ["Another cut of this face gives 1.07 J/m², as the mean of its two sides."]}, "run_times": {"this_property": ["The learned potential PET-OMat, first guess at the structure, which DFT may not use (13 atoms): 10 s on 4 vCPUs (AMD EPYC).", "The learned potential PET-OMat, screening and relaxations of candidate slabs, 3 runs (at most 112 atoms): from 96 s (1 face) to 7.6 min (12 faces) on 16 vCPUs, summing to 12 min.", "r²SCAN relaxation in a fixed cell, 6 runs (cell with vacuum): from 31 s (52 atoms, 24 k-points, 5 steps) to 2.3 min (78 atoms, 24 k-points, 5 steps) on 16 vCPUs (AMD EPYC), summing to 7.5 min.", "r²SCAN single point, 12 runs: from 8 s (13 atoms, 11×11×11 k-mesh) to 6.8 min (78 atoms, 44 k-points, cell with vacuum) on 16 vCPUs, summing to 18 min.", "Together these used 10 vCPU-hours.", "These runs were for 6 cuts of its faces together."]}}